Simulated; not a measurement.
{"formula": "Ca2Al3Ge", "space_group": "Pmm2", "property": "optical response and colour of a metal", "method": {"name": "r²SCAN", "program": "dft", "known_error": "In our tests on 21 metals, its reflectance near 633 nm missed the measured one by 4 percentage points in the median, but by 19 to 28 in copper, TiN and AuAl₂, and in an earlier test by 38 in VN."}, "notes": ["The spectrum is that of independent particles, without local fields or spin–orbit coupling. The free electrons' damping isn't calculated, but taken as 0.1 eV. The transitions between bands are smeared by 0.1 eV, and their lifetimes, which would smooth peaks and dips, are left out.", "A reflectance is a flat surface's at normal incidence, and the colour is that of its mirror reflection in daylight. They and ε are means over polarisations. The film is free-standing and has that mean ε, and the sunlight is AM1.5G. The sphere is far smaller than the wavelength, and a value for a range is a mean over photon energy. The dip is the lowest clear local minimum from 390 to 750 nm, and its place is only rough.", "The lowest plasmon is taken as the first energy at which ε₁ rises through zero with an ε₂ under 2, or under 5 if that zero is sharp. The strongest peak of energy loss can lie far higher. Over 8 eV ε₁ often grazes zero, so the plasmon can be many eV wide, and another zero could have counted. Its energy hasn't been tested against measurement."], "caution": "The crystal's structure or ground state is in some doubt; see the notes after the results.", "values": {"unscreened_plasma_energy_of_free_electrons_eV": 3.69, "least_unscreened_plasma_energy_over_polarisations_eV": 3.34, "polarisation_of_plasmon_and_onset": "along b", "lowest_plasmon_eV": 13.09, "interband_onset_eV": null, "reflectance_percent": {"450 nm": 40, "550 nm": 50, "633 nm": 47, "650 nm": 46}, "permittivity_at_633_nm": {"ε1": 11, "ε2": 21}, "dip_in_reflectance": {"wavelength_nm": 460, "reflectance_percent": 40}, "interband_ε2": {"0.5 eV": 11, "0.75 eV": 11, "1 eV": 11, "1.25 eV": 6.3, "1.5 eV": 7.4, "2 eV": 22, "3 eV": 16, "5 eV": 5.7}, "colour_CIELAB": {"L*": 75, "a*": -1, "b*": 8, "C*": 8}, "sunlight_absorbed_by_an_opaque_piece_percent": 54, "daylight_through_a_10_nm_film_percent": 24, "width_of_hyperbolic_range_eV": 0.0, "absorption_of_a_small_sphere_in_water_um2_per_um3": {"400 to 700 nm": 13, "700 to 1350 nm": 7.5}, "mean_interband_ε2_from_800_to_2500_nm": 9.1}, "structure": {"cell": {"a": 4.331, "b": 4.451, "c": 7.494}, "sites": [["Ca", "1a", 0, 0, 0], ["Ca", "1c", 0.5, 0, 0.491], ["Al", "1b", 0, 0.5, 0.3287], ["Al", "1b", 0, 0.5, 0.6648], ["Al", "1d", 0.5, 0.5, 0.831], ["Ge", "1d", 0.5, 0.5, 0.1609]], "relaxed_in": "r²SCAN", "starting_structure": "a guess, made by putting other elements into a known structure and scaling its cell"}, "ground_state": {"method": "r²SCAN", "program": "dft", "energy_above_hull_meV_per_atom": 73, "magnetic_order": "none"}, "notes_on_the_results": {"notes": ["The free electrons' plasma energy is 3.69 eV (3.6 along a, 4.0 along b and 3.3 along c). The plasmon is given for light polarised along b, where the crystal conducts best. That polarisation's ε₁ first rises through zero at 1.39 eV, but with an ε₂ of 5.9 that is too damped to count as a plasmon. The lowest zero that is sharp, or has little loss, is the plasmon at 13.09 eV.", "Up to 8 eV, the mean ε₂ of the transitions between bands has local peaks of 23 at 2.1 eV and 16 at 3.1 eV. For light polarised along b, the ε₂ of the transitions between bands is already over 1 at 0.3 eV, the lowest energy that is looked at, so no onset is given. A clear window, in which it stays under 1 just above the plasmon, is looked for only where the plasmon lies under 5 eV.", "At 633 nm, by axis, ε is 14 + 23i along a, 5.9 + 9.2i along b and 12 + 30i along c. Depending on the polarisation, it reflects 51% along a, 35% along b and 56% along c, a contrast of 21 points.", "Between 0.5 and 5 eV, a small sphere of it in water absorbs with its most prominent peak at 1.27 eV, where its cross-section for each volume is 9.7 μm² per μm³ and ε is −2.8 + 6.4i for the polarisation that absorbs most. By 5 eV that cross-section has risen further, to 90. The sphere's plasmon needs ε₁ near −3.5 and a small ε₂.", "From 3.02 eV to 4.20 eV, ε₁ is negative for one polarisation and positive for another, and that is the widest of several such stretches. But to count as hyperbolic it has to be larger in size than ε₂ in both, and no such range is 0.05 eV wide. Within that stretch it comes nearest at 3.76 eV, where ε is −8.3 + 12i along a, 3.7 + 9.5i along b and −8.9 + 13i along c.", "The remaining notes are on the crystal's structure and ground state.", "Another structure of this formula, one from Alexandria in space group R-3m, lies 19 meV per atom below the crystal."]}, "run_times": {"this_property": ["r²SCAN single point with independent-particle optics (6 atoms, 392 k-points, 196-point k-mesh for the optics, 74 bands, k·p interpolation between the k-points): 52 s on 4 vCPUs (Intel Xeon)."]}}